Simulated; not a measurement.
{"formula": "LaGaO3", "space_group": "Pnma", "property": "point defect", "of": {"defect": "interstitial La"}, "method": {"name": "r²SCAN supercell at one k-point, searched from several starting structures in PBEsol, corrected for its size, and set against HSE06's band edges", "program": "VASP 6.6.1, with our DFT code for the band edges and the permittivity, and pydefect 0.10.1 for the correction", "known_error": "This sort of defect wasn't checked systematically, but donors' levels deeper than 0.1 eV were 0.4 eV from measured ones on average, and anion vacancies' 0.6 eV; formation energies were 0.5 eV off for Schottky and Frenkel pairs, nearly all in halides, and a like calculation of neutral oxygen vacancies was 0.8 eV off."}, "notes": ["Charges from +3 to −1 were calculated, in a supercell of 80 atoms whose images lie 11.0 Å apart. There, at one mean-value k-point, away from Γ, VASP relaxed twelve defect structures with PBEsol, and then, with r²SCAN, the best at each charge that the defect held. A relaxation stops, often at its first step in the second functional, once it is predicted to gain under 4 meV more in the first or 8 meV in the second, and that gain is counted. One that runs out of steps may have up to 50 meV left. The size correction (after Kumagai and Oba) uses a static permittivity of 25 to 31 by axis.", "Where La has a partly filled d or f shell, its levels are less sure, since r²SCAN misplaces such a shell.", "O₂ is taken as no richer than at 1000 K and 1 bar, and all else is at 0 K.", "The remaining notes are on the crystal's structure and ground state.", "The gap in r²SCAN is typically 20 to 30% too narrow, by our tests."], "caution": "Some of these results are doubtful; see the notes after them.", "structure": {"cell": {"a": 5.501, "b": 7.782, "c": 5.523}, "sites": [["La", "4c", 0.0203, 0.25, 0.4947], ["Ga", "4a", 0, 0, 0], ["O", "4c", -0.0086, 0.25, 0.9307], ["O", "8d", 0.2262, 0.5371, 0.7267]], "relaxed_in": "r²SCAN", "starting_structure": "a measured one from the Crystallography Open Database"}, "values": {"host_band_gap_eV": 5.42, "stable_charges": [3, 2, 0, -1], "further_charges_may_be_stable": true, "transition_levels": [{"charges": "+3/+2", "above_valence_band_eV": 4.11, "below_conduction_band_eV": 1.3}, {"charges": "+2/0", "above_valence_band_eV": 4.69, "below_conduction_band_eV": 0.73}, {"charges": "0/-1", "above_valence_band_eV": 5.03, "below_conduction_band_eV": 0.38}], "formation_energy_with_fermi_level_at_valence_band_top_eV": {"+3": 0.26, "+2": 4.37, "+1": 9.08, "0": 13.74, "-1": 18.77}, "formation_energy_with_fermi_level_in_mid_gap_eV": 8.38, "growth_for_these_energies": {"favours_the_defect": "most", "chemical_potentials_from_elements_at_0_K_eV": {"La": -3.82}, "in_equilibrium_with": ["elemental Ga", "solid La₄Ga₂O₉ from the Materials Project"]}, "opposite_growth": {"chemical_potentials_from_elements_at_0_K_eV": {"La": -7.95}, "in_equilibrium_with": ["O₂ gas at 1000 K and 1 bar", "solid La₃Ga₅O₁₂ from the Materials Project"], "adds_to_formation_energy_eV": 4.13}, "unpaired_electrons": {"+3": 0, "+2": 1, "0": 1, "-1": 0}, "capture_of_a_carrier": {"charge_before": 2, "captures": "hole", "zero_phonon_line_eV": 4.11, "relaxation_energy_eV": 0.47, "mean_phonon_energy_meV": 66, "huang_rhys_factor": 7.2, "classical_barrier_to_nonradiative_capture_eV": 7.02, "emission_peak_if_radiative_eV": 3.64, "emission_width_at_300_K_eV": 0.45}}, "ground_state": {"method": "r²SCAN", "program": "our DFT code", "energy_above_hull_meV_per_atom": 0, "magnetic_order": "none"}, "notes_on_the_results": {"notes": ["Aligned by the mean electrostatic potential, HSE06's valence-band top lies 0.76 eV below r²SCAN's, and its conduction-band bottom 0.27 eV above r²SCAN's, whose gap is 4.38 eV with the supercell's settings. Unless it is said below, a deep level stays put while those edges move, so its depth changes by that edge's shift.", "The level (+2/0) takes more than one electron at once, but there the charge +1 lies 0.02 eV higher, so near that a negative U isn't shown.", "At a charge of +3, it has 6 O at 2.20 to 2.57 Å and 1 La at 2.63 Å, and one La atom has moved 1.4 Å away from it. At a charge of +2, with one unpaired electron and 87% of the atoms' spin on four La, it has 6 O at 2.23 to 2.60 Å and 1 La at 2.64 Å, and one La atom has moved 1.4 Å away from it. At a charge of 0, with one unpaired electron and 78% of the atoms' spin on three La, it has 5 O at 2.22 to 2.71 Å, 1 Ga at 2.61 Å and 1 La at 2.70 Å, and one La atom has moved 1.2 Å away from it. At a charge of −1, it has 6 O at 2.28 to 2.71 Å, 1 Ga at 2.57 Å and 1 La at 2.68 Å, and one La atom has moved 1.4 Å away from it.", "From its element at 0 K, whatever else that would form, it costs 3.82 eV less.", "At a charge of +2 the defect can capture a hole from the valence-band top, which frees 4.11 eV. The atoms then move, by 1.5 amu^½ Å in mass-weighted distance, and give 0.47 eV to phonons, so the emission peaks at 3.64 eV. Of that relaxation, 0.29 eV is the correction for the cell's size, mostly for the ions' polarisation beyond it. The motion and its forces are only those within the cell. By the forces that set off that motion, the phonons' mean energy is 66 meV, and so the Huang–Rhys factor is 7.2. That makes the band 0.41 eV wide at half its height in the cold, and 0.45 eV at 300 K. The two states' parabolas cross 7.0 eV up, which is the classical barrier to capture without light. Any error in HSE06's gap passes into these energies. Stiff modes rule the phonons' mean energy, so the Huang–Rhys factor is a lower bound. The hole is taken from its band's edge, though by this method it first traps itself in this crystal, by 0.43 eV, which would lower the zero-phonon line by as much. In our tests in GaN, this method's emission peaks were 0.15 to 0.9 eV too low.", "The size correction reaches 1.8 eV, so the energy at a charge of +3 is less sure. Each charge's spin was chosen in PBEsol, at a k-point that splits degenerate levels, so a higher one may be the true one. Only its likeliest places were calculated, so a lower one may have been missed. Only the nearest neighbours are listed, so longer bonds may be left out. HSE06 often makes so wide a gap too narrow, by a few tenths of an eV or, in the widest, by over 2 eV, so levels may lie further from one edge or both than is given, and one just inside the true gap may be missed. The edges' error also passes into the formation energies of charged states, and of those with a shallow or localised carrier."]}, "run_times": {"this_property": ["Our DFT code, r²SCAN single point (20 atoms, 36 k-points): 8 s on 4 vCPUs (AMD EPYC).", "Our DFT code, HSE06 single point with band energies (20 atoms, 24 k-points, bands at 4 k-points): 86 s on 16 vCPUs (AMD EPYC).", "Our DFT code, r²SCAN single point with band energies (20 atoms, 72 k-points, bands at 4 k-points): 15 s on 4 vCPUs (AMD EPYC).", "Our DFT code, r²SCAN DFPT Γ-point phonons, permittivity and Born charges with their ground state (20 atoms, 36 k-points, further k-points of its own for the field's response): 46 s on 16 vCPUs (AMD EPYC).", "pydefect, finite-size charge corrections, 16 runs: 2 to 3 s each on 4 vCPUs, summing to 35 s.", "Its runs, timed or not, include those on the perfect crystal, and any on an element, but not those behind its hull of competing phases."]}}